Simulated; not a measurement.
{"formula": "LaBe3P3", "space_group": "Pnma", "property": "electric field gradients and quadrupole couplings", "method": {"name": "r²SCAN", "program": "dft", "known_error": "In our tests on 74 crystals, 83 quadrupole couplings of various elements lay typically 10% from the measured ones, and within 25% four times in five, though small ones can be far off."}, "notes": ["The gradients are for atoms at rest. Vzz is the tensor's principal value of largest size. A coupling is the size of eQVzz/h, for the isotope's tabulated quadrupole moment Q (Stone, IAEA, INDC(NDS)-0833, 2021). A site's number counts its element's sites in the structure's order."], "caution": "The crystal's structure or ground state is in some doubt; see the notes after the results.", "structure": {"cell": {"a": 11.456, "b": 3.734, "c": 10.706}, "sites": [["La", "4c", 0.1622, 0.25, 0.061], ["Be", "4c", 0.0512, 0.25, 0.7567], ["Be", "4c", 0.2067, 0.25, 0.3559], ["Be", "4c", 0.4364, 0.25, 0.9621], ["P", "4c", 0.1265, 0.25, 0.557], ["P", "4c", 0.361, 0.25, 0.7762], ["P", "4c", 0.4007, 0.25, 0.3565]], "relaxed_in": "r²SCAN", "starting_structure": "a guess, made by putting other elements into another crystal's structure, and relaxing or resizing it with learned potentials"}, "values": {"sites": {"La": {"Vzz_1e21_V_per_m2": 4.42, "asymmetry": 0.06, "Vzz_axis": "along its bonds to Be and P", "isotope": "139La", "quadrupole_coupling_size_MHz": 22.0, "highest_NQR_line_MHz": 4.72}, "Be1": {"Vzz_1e21_V_per_m2": 0.24, "asymmetry": 0.27, "isotope": "9Be", "quadrupole_coupling_size_MHz": 0.311, "highest_NQR_line_MHz": 0.157}, "Be2": {"Vzz_1e21_V_per_m2": 0.29, "asymmetry": 0.03, "isotope": "9Be", "quadrupole_coupling_size_MHz": 0.372, "highest_NQR_line_MHz": 0.186}, "Be3": {"Vzz_1e21_V_per_m2": -0.03}, "P1": {"Vzz_1e21_V_per_m2": 1.3, "asymmetry": 0.22}, "P2": {"Vzz_1e21_V_per_m2": -1.62, "asymmetry": 0.41}, "P3": {"Vzz_1e21_V_per_m2": 1.63, "asymmetry": 0.07}}}, "ground_state": {"method": "r²SCAN", "program": "dft", "energy_above_hull_meV_per_atom": 0, "magnetic_order": "none"}, "notes_on_the_results": {"notes": ["Among the atoms of La, Vzz lies along 2 different directions.", "At Be1, Be2, Be3, P1, P2 and P3, a coarser mesh of k-points may change the gradient by up to a quarter, or by 0.04 × 10²¹ V/m² where it is small.", "At Be3 the asymmetry comes out as 0.39, and 9Be's coupling and highest NQR line as 0.036 and 0.018 MHz. Only Vzz is given as a value, and it shows only that the gradient is near zero, since in a metal so small a one may be mostly the k-mesh's noise.", "The remaining notes are on the crystal's structure and ground state.", "The ground state's bands, in r²SCAN, touch or overlap only slightly, and that functional can close a real gap."]}, "run_times": {"this_property": ["r²SCAN single point with electric field gradients, 2 runs (28 atoms): 12 s (224 k-points) and 13 s (126 k-points) on 16 vCPUs (AMD EPYC)."]}}